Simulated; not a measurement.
{"film": "amorphous In–Zn oxide (In:Zn = 1:2)", "defect": "one added F", "series": "Added F atoms in amorphous In–Zn oxide (In:Zn = 1:2), from site to site", "method": "Plane-wave PAW DFT in our DFT code, at the one k-point (¼, ¼, ¼) and at the film's own fixed lattice. r²SCAN found the structures, with the middle of a smooth cutoff at 330 eV in the searches and then at 540 eV. HSE06, DD-PBE0 and HISS are single points at those structures, at 510 eV. DD-PBE0 has 1/ε∞ = 0.249 of exact exchange, by the film's calculated ε∞, and HISS is a double range-separated hybrid. An even number of electrons was relaxed without spin, and then tested for a lower magnetic state in r²SCAN, but not in the hybrids. \"HSE06, relaxed\" is no single point, but has each structure converged again in HSE06. At each charge DFT relaxed starting structures about the site. Where a first round of those gave a form of the wanted sort, with an even number of electrons, a learned potential proposed more. The lowest form of that sort was taken, which needn't be the lowest in the cell. Where hops were searched, it then settled, step by step, into any lower minimum that it reaches with its charge kept, either over less than 0.2 eV or, if that minimum is no hop away, by a way no higher than its lowest hop. The film wasn't annealed about it. Only the ion F⁻ was searched, between the film's atoms or in the place of an O that it pushes out. The first starts lay within about 3.5 Å of the chosen O, and were followed wherever they relaxed to. A formation energy has the Fermi level at the same method's conduction edge, counts F from ½F₂ at rest, and has Kumagai and Oba's correction for a charge's images. The edges are from a 2×2×2 mesh through Γ. Electrons that spread over more than a quarter of the atoms are the band's, and give no value. Atoms' charges and spins, lengths and harmonic wavenumbers are r²SCAN's, the last with all but the defect's own atoms held. A free energy adds the ideal gases, those atoms' modes and an O₂'s spin states, less the chosen O's three modes for each O of the film that those atoms include or replace, and no other change in the film's vibrations or edges. To see whether the glass itself had relaxed, each of r²SCAN's forms was undone and relaxed, which can miss a gain. A form one hop away wasn't, and may include one. It's the end of a hop that was recorded, and others may end lower. In, Ga and Zn count as bonded to O, F or N within 2.65, 2.35 and 2.5 Å, and to Cl within 0.35 more. Two anions are bonded within 2.1 Å, or 2.3 with Cl. A metal's count of O leaves out an added O₂. Its bond to O is broken or made if it passes that length by 0.15 Å on both sides. Coordinates are in Å from the middle of the defect's anions, or from the O that has most of a lone hole, as are a form's distances to the chosen site and to other forms. The film's change leaves out any atom that is added or taken out, with its bonds.", "film's_making": "The film is modelled by 7 cubic, periodic and stoichiometric cells of 156 atoms, with no surface and no hydrogen of their own. A learned potential cooled each from a melt, at 10 K/ps from 1,900 to 700 K, at no pressure. 1 more of this film's cells was dropped for beginning to crystallise. r²SCAN relaxed the cells to zero pressure, though a cube keeps a shear stress of about 1 GPa, and aged them: it put a vacancy (neutral, and +2) or a proton at each O, or a hydride beside each metal atom, relaxed, undid that and relaxed again, and kept any form that was over 0.04 eV lower with no O–O or metal–metal bond. A wider search can still find lower ones. A sputtered or ALD film isn't made so, and its structure may differ.", "known_errors": "At 30 sites of ten such defects in three compositions, r²SCAN's search was repeated with up to twice the starts and other random shakes. Of their 55 forms, 51 kept their energy within 0.05 eV. The other four differed by 0.3 to 0.5 eV (20 to 35% of r²SCAN's mean gap), two each way, so a search can miss a lower form. In cells four times as large, relaxed again in r²SCAN at the lower cutoff and with no new search, 55 formation energies moved by 0.13 eV, and 39 levels by 0.12 (root mean squares; both about 9% of that gap). Those of charged added O, of two holes and of two trapped electrons moved by up to 0.5. At the same structures, 16 r²SCAN levels differed in VASP by 0.04 eV, and 47 formation energies by 0.08 (root mean squares; 3 and 6% of that gap).", "lab_check": "No energy or level of this defect in an amorphous film was compared with a measurement, so those and their trends with composition are unchecked. In crystals, the enthalpies of making ZnF₂ and GaF₃ from their metals' oxides and F₂, with O₂ given off, were compared with measured ones, at 298 K and with r²SCAN's harmonic modes. HSE06's were 2.5% off (0.05 eV for each F; a root mean square), within our bar of 0.2 eV, r²SCAN's and DD-PBE0's 3%, and HISS's 6%. HSE06's gap of amorphous InGaZnO₄ is 21% under measured ones, and DD-PBE0's and HISS's are 8 to 9% over.", "cell": {"atoms": "In24 Zn48 O84", "side_Å": 12.48, "film's_density_g/cm³": 6.17}, "site": "cell 4, site 146, an O that was chosen at random, apart from its cell's others", "cell's_gap_eV": {"r²SCAN": 0.91, "HSE06": 2.02, "DD-PBE0": 2.7, "HISS": 2.91, "HSE06, relaxed": 2.09}, "calculated_static_permittivity_in_the_correction": 14.1, "charges": [{"charge": "−1", "starting_structures": "45", "it_is": "a fluoride ion", "its_anions": [{"atom": "F", "its_metals_(and_how_many_O_each_has)": "In at 2.23 Å (5 O), Zn at 2.32 Å (4 O), In at 2.53 Å (5 O), In at 2.56 Å (5 O)", "Bader_charge_e": -0.82}], "from_the_chosen_site_Å": 1.49, "film's_change": {"furthest_move": "O by 1.19 Å", "move_over_0.5_Å": "1 O and 1 Zn", "bonds_made": "1 Zn–O"}, "atoms_within_3.5_Å_xyz": "F 0.00 0.00 0.00; In -0.27 -1.30 1.79; Zn 1.02 -0.69 -1.96; In -2.11 1.28 0.53; In 2.51 0.45 0.23; O -1.14 0.65 2.29; O 1.92 -1.19 1.41; O -0.84 -0.73 -2.52; O -1.01 2.51 -0.95; O -2.09 -1.80 0.78; O 1.85 1.08 -1.91; O 1.63 2.27 0.82; Zn 0.43 1.78 2.28; O 1.25 -2.39 -1.19; Zn 1.00 2.59 -1.08; In -2.12 -1.82 -1.29; O -2.98 0.32 -1.13; Zn -1.88 1.40 -2.42", "its_own_atoms'_wavenumbers_cm⁻¹": [327, 236, 198], "formation_energy_eV": {"r²SCAN": -3.07, "HSE06": -2.92, "DD-PBE0": -3.24, "HISS": -3.45, "HSE06, relaxed": -2.94}, "of_which_the_images'_correction_in_r²SCAN_eV": 0.09, "to_add_for_a_free_energy_eV": {"against": "1 bar of F₂", "100 °C": 0.31}}], "note_on_the_runs": "A run of rough relaxations has up to four, with the time of all and the steps of the longest.", "run_times": ["rough r²SCAN relaxations of a search, in our DFT code, 13 runs (156 to 157 atoms): 65 to 1,079 s each on 4 vCPUs (AMD EPYC, Intel Xeon).", "relaxations with a learned potential, and not DFT (157 atoms): 6 s on one shared H100.", "r²SCAN relaxation and single point, in our DFT code (157 atoms): 165 s on 8 vCPUs (Intel Xeon).", "single points in HSE06, DD-PBE0, HISS, with the search for lower states, in our DFT code (157 atoms): 40 s on one H100.", "HSE06 relaxation and single point, in our DFT code (157 atoms): 22 s on one H100.", "r²SCAN force constants by finite differences, in our DFT code, 2 runs (156 to 157 atoms): 181 to 205 s each on 8 vCPUs (AMD EPYC).", "the molecule F₂ in each method, with its modes, in our DFT code (2 atoms): 186 s on 8 vCPUs (AMD EPYC).", "rough r²SCAN relaxations of a search, in our DFT code (156 atoms): 7 s on one H200.", "r²SCAN relaxation and single point, in our DFT code (156 atoms): 18 s on one H200.", "single points in HSE06, DD-PBE0, HISS, with the search for lower states, in our DFT code (156 atoms): 35 s on one H200.", "HSE06 relaxation and single point, in our DFT code (156 atoms): 27 s on one H200.", "single points in r²SCAN, HSE06, DD-PBE0, HISS, with the search for lower states, in our DFT code (156 atoms): 111 s on one H200.", "single points in HSE06, with the search for lower states, in our DFT code (156 atoms): 34 s on one H200."]}